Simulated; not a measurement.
{"what": "The least recoil energy that knocks SiF off a surface, as in sputtering and in the ion step of plasma atomic layer etching", "surface": "bare Si(100), with buckled dimers (p(2×2)), then modified (added F: 6 in the cell, or 5.1 per nm²)", "kick": "It's given to the group SiF, led by its Si, along the outward normal. All its atoms get the same velocity, whereas a real collision usually hits one. Of a recoil of the Si alone, only 60% would be the motion of the group as a whole, so its threshold could be quite different.", "series": "Other records change the material, its ending, the modifier, its coverage, the kicked atoms or the angle.", "method": "Born–Oppenheimer molecular dynamics in plane-wave PAW DFT, with r²SCAN in VASP, a cutoff of 400 eV and no dipole correction. It has a shifted 2×2 mesh, Gaussian smearing of 0.08 eV, whose free energy it follows, and the PAW files F, H and Si.", "search": "The kicked atoms are given one common velocity, and the rest start still, at 0 K. Velocity Verlet moves them on VASP's forces, with no thermostat and a time step that keeps each move under about 0.1 Å. As bonds stretch, the electrons are solved again from spin-polarised starts, and a lower state is taken. A trial near the threshold then goes back to about where that state became the lower. The energy that it still gains is added to the outward motion of the kicked atoms and their ligands. A trial ends once the leading atom has turned back, or has come clear, with whatever it carries, by 2.5 Å more than the covalent radii's sum and at least 4 Å, or by 0.8 Å less once it's over the whole slab and pulled by under 0.2 eV/Å. One that does neither in 1.6 ps or 700 steps, or that nears the slab's next image, counts as not leaving. One that is clear counts as leaving if it has energy to spare. That is its kinetic energy along the normal, less the binding that remains and the numerical drift of the total energy, of which a hot molecule, or one with atoms that weren't kicked, is charged only its rise's share. The binding comes from the slab and the fragment calculated apart, each neutral and as it stands. Kicks are tried until one that takes it off and one that doesn't lie within 6%. That assumes that a stronger kick never does less, which can fail where the atom runs into others or can take them with it. Where that seemed likely, a weaker kick was tried too.", "limits": "This is one site and one direction, and counts only the first flight. What leaves is taken to be neutral, and the electrons stay in their lowest state that was found. Their total spin is free to change, which a real flight may be too quick for, and would then cost more. There are no vibrations, which would spread the threshold, and no spin–orbit coupling, which would lower it for a heavy open-shell atom. It isn't the ion energy at which sputtering begins, since an ion passes on only part of its energy, and that has to be turned outwards.", "check_against_measurements": "Three thresholds in r²SCAN were checked against electron-beam damage. A threshold's largest part is the energy to free an atom, which was checked by 24 elements' cohesive energies, without zero-point or spin–orbit terms. In r²SCAN those are a mean of 0.36 eV (6%) off, and the differences between elements 0.51 eV (25%), of which 94% have the right sign. The three thresholds meet the marks that were set beforehand, but those differences miss theirs, of 20%, so a comparison between elemental solids is rough. Si's own cohesive energy is 4.67 eV, 0.2% over its sublimation enthalpy at 298 K (CODATA, 1989). Its bonds to other elements weren't checked.", "slab": "F₆H₁₆Si₅₆, over 118 Å². The slab was cut from the bulk crystal, with 7 atomic layers and an H-capped back. The lowest 2 layers and their H are held. Of the surface before its modification: The p(2×2) buckling stands in for the real face's closely related c(4×2). The modified layer is the lowest, in r²SCAN+rVV10 in our DFT code, of those that learned potentials proposed after 5,189 trial structures. A plasma leaves a layer that is less ordered, and often thicker. Its lattice is r²SCAN+rVV10's, from our DFT code. Its free atoms were relaxed in r²SCAN in VASP, to a largest force of 0.04 eV/Å.", "threshold_in_r²SCAN": {"eV": 8.03, "between_eV": [7.813, 8.243], "found": "as the middle of those two kicks, to within 2.7%", "the_Si_leaves_just_above_it_as": "SiF", "ratio_to_the_frozen_removal_energy": 1.3, "note": "After a kick of 7.813 eV, SiF turns back, with any bonds to the slab stretched far or broken. It then still has 0.7 eV of sideways motion, and wasn't followed further, so it might bounce off, and a kick under this threshold remove it in the end."}, "the_kicked_atoms": {"about": "In r²SCAN, before the kick. Bonds are judged by distance, up to 1.25 times the covalent radii's sum, but none is counted between a compound's cations, and only one for an H on a non-metal. Bader's charges scatter by about 0.1 e between like atoms, and divide a bond between the host's own atoms unreliably.", "kicked_mass_Da": 47.1, "depth_of_the_Si_under_the_highest_atom_Å": 1.51, "bonds_to_the_rest_Å": {"Si–Si": [2.35, 2.35, 2.42]}, "bonds_within_the_group_Å": {"Si–F": [1.61]}, "Bader_charges_e": {"the_kicked_Si": 0.83, "the_whole_group": -0.02, "mean_of_the_atoms_that_hold_it": {"Si": 0.26}}, "the_slab's_gap_on_these_k_points_eV": 1.04}, "frozen_removal_energy": {"about": "The energy to take the kicked atoms far away with every atom frozen, theirs and the slab's, as single points on the r²SCAN structure. The slab and the free atoms are each neutral, and each the lowest that a few starting spins led to. The other methods start from r²SCAN's electronic states, and only rVV10 has long-range dispersion. Nothing relaxes, so it's more than a desorption energy.", "eV": {"r²SCAN": 6.16, "r²SCAN+rVV10": 6.32, "PBEsol": 6.02, "RPBE": 5.35, "HSE06": 6.23}, "the_methods": "agree that it costs energy", "spread_eV": 0.97, "spread_%_of_r²SCAN's": 15.8, "moments_in_r²SCAN_μB": {"free SiF": 1, "the slab that is left": 1.0}}, "trials_in_r²SCAN": [{"kick_eV": 7.813, "outcome": "the Si turned back, while still moving fast sideways", "after_fs": 272, "steps_calculated": 98, "highest_rise_of_the_group's_centre_Å": 4.11, "gained_by_changes_of_spin_state_eV": 0.07, "drift_of_the_total_energy_%_of_the_kick": 1.7}, {"kick_eV": 8.243, "outcome": "SiF leaves", "after_fs": 165, "steps_calculated": 66, "highest_rise_of_the_group's_centre_Å": 4.43, "kinetic_energy_along_the_normal_eV": 0.46, "binding_that_remains_eV": 0.27, "spare_eV": 0.16, "gained_by_changes_of_spin_state_eV": 0.08, "drift_of_the_total_energy_%_of_the_kick": 0.5}, {"kick_eV": 8.93, "outcome": "SiF leaves", "after_fs": 119, "steps_calculated": 65, "highest_rise_of_the_group's_centre_Å": 4.24, "drift_of_the_total_energy_%_of_the_kick": 0.7}], "the_slowest_flight_that_left": {"about": "In r²SCAN, after the kick of 8.243 eV. The rise, the kinetic energy and the pull are along the normal, for the centre of mass of the kicked atoms with any ligands that hung on them, less any that have broken away. Their moment is that within the PAW spheres, which hold only part of it.", "columns": ["fs", "rise_Å", "kinetic_energy_eV", "the_cell's_potential_energy_eV", "pull_back_eV_per_Å", "moment_μB"], "rows": [[9.11, 0.52, 7.25, 0.98, 3.47, 0.0], [19.12, 1.02, 5.14, 2.89, 4.54, 0.0], [31.21, 1.51, 3.27, 4.45, 2.25, 0.21], [46.28, 2.02, 2.42, 5.14, 1.17, 0.1], [62.44, 2.5, 1.87, 5.47, 1.18, 0.0], [83.3, 3.03, 1.27, 5.95, 1.04, 0.0], [109.4, 3.56, 0.83, 6.49, 0.61, 0.17], [135.55, 4.0, 0.59, 6.58, 0.39, 0.19]], "hardest_pull_eV_per_Å": 4.56, "at_a_rise_of_Å": 1.1, "as_SiF_comes_clear": {"angle_from_the_normal_deg": 38, "kinetic_energy_of_its_sideways_motion_eV": 0.27, "kinetic_energy_of_its_rotation_and_vibration_eV": 0.06, "kinetic_energy_of_the_slab_eV": 0.72, "largest_move_of_an_atom_of_the_slab_Å": 1.47}}, "tests_of_the_method": {"The frozen removal energy in r²SCAN on a Γ-centred 3×3 mesh": {"eV": 6.2, "difference_eV": 0.03, "difference_%": 0.5}}, "structure": {"about": "In Å, with atoms counted from 0.", "cell": [[10.872, 0.0, 0.0], [0.0, 10.872, 0.0], [0.0, 0.0, 24.4]], "symbols": ["Si", "Si", "Si", "Si", "Si", "Si", "Si", "Si", "Si", "Si", "Si", "Si", "Si", "Si", "Si", "Si", "H", "H", "H", "H", "H", "H", "H", "H", "H", "H", "H", "H", "H", "H", "H", "H", "Si", "Si", "Si", "Si", "Si", "Si", "Si", "Si", "Si", "Si", "Si", "Si", "Si", "Si", "Si", "Si", "Si", "Si", "Si", "Si", "Si", "Si", "Si", "Si", "Si", "Si", "Si", "Si", "Si", "Si", "Si", "Si", "Si", "Si", "Si", "Si", "Si", "Si", "Si", "Si", "F", "F", "F", "F", "F", "F"], "positions": [[5.436, 5.436, 2.928], [8.154, 8.154, 2.928], [5.436, 0.0, 2.928], [8.154, 2.718, 2.928], [0.0, 5.436, 2.928], [2.718, 8.154, 2.928], [0.0, 0.0, 2.928], [2.718, 2.718, 2.928], [9.513, 6.795, 4.287], [1.359, 9.513, 4.287], [9.513, 1.359, 4.287], [1.359, 4.077, 4.287], [4.077, 6.795, 4.287], [6.795, 9.513, 4.287], [4.077, 1.359, 4.287], [6.795, 4.077, 4.287], [4.622, 4.638, 2.007], [6.25, 6.233, 2.007], [7.356, 7.339, 2.007], [8.951, 8.968, 2.007], [4.644, 10.056, 2.0], [6.227, 0.815, 2.0], [7.338, 1.927, 2.0], [8.969, 3.509, 2.0], [0.791, 6.251, 2.0], [10.08, 4.62, 2.0], [3.533, 8.945, 2.0], [1.903, 7.362, 2.0], [0.814, 0.798, 2.007], [10.057, 10.074, 2.007], [1.92, 1.904, 2.007], [3.515, 3.532, 2.007], [8.17, 5.416, 5.642], [0.026, 8.128, 5.649], [8.147, 0.007, 5.647], [10.845, 2.753, 5.64], [2.701, 5.453, 5.647], [5.4, 8.181, 5.64], [2.738, 10.855, 5.642], [5.459, 2.695, 5.646], [1.365, 6.789, 7.082], [4.064, 9.511, 7.084], [1.363, 1.38, 6.908], [4.08, 4.073, 6.934], [6.773, 6.79, 6.908], [9.522, 9.503, 6.949], [6.805, 1.349, 7.065], [9.514, 4.09, 7.084], [-0.005, 5.452, 8.491], [2.702, 8.159, 8.49], [0.045, -0.001, 8.246], [2.72, 2.716, 8.256], [5.438, 5.433, 8.256], [8.154, 8.109, 8.246], [5.444, 10.87, 8.46], [8.155, 2.71, 8.46], [4.136, 6.734, 9.734], [6.829, 9.417, 9.727], [4.024, 1.409, 9.725], [6.746, 4.13, 9.725], [9.479, 6.903, 9.766], [1.251, 9.547, 9.766], [9.608, 1.325, 9.727], [1.42, 4.018, 9.734], [3.232, 4.923, 10.931], [5.957, 7.605, 10.942], [2.237, 0.466, 10.928], [4.941, 3.213, 10.923], [7.688, 5.918, 10.928], [10.471, 8.555, 11.165], [8.919, 10.106, 10.485], [0.549, 2.197, 10.942], [5.575, 8.014, 12.453], [8.054, 5.509, 12.445], [0.14, 2.58, 12.454], [2.843, 5.311, 12.446], [5.341, 2.813, 12.432], [2.645, 0.099, 12.445]], "held_atoms": [0, 1, 2, 3, 4, 5, 6, 7, 8, 9, 10, 11, 12, 13, 14, 15, 16, 17, 18, 19, 20, 21, 22, 23, 24, 25, 26, 27, 28, 29, 30, 31], "kicked_atoms": [65, 72], "direction_of_the_kick": [0, 0, 1], "moves_of_over_0.2_Å_by_the_end_of_the_trial_at_8.243_eV": {"Si 52": [0.1, 0.07, 0.17], "Si 53": [0.02, -0.04, 0.24], "Si 56": [0.16, 0.29, -0.03], "Si 57": [-0.45, -0.3, -0.05], "Si 59": [0.16, 0.08, 0.27], "Si 60": [-0.09, -0.3, 0.32], "Si 62": [-0.15, -0.02, 0.14], "Si 64": [0.15, 0.23, 0.07], "Si 65": [-0.01, -0.21, 4.65], "Si 68": [0.32, -0.41, 0.86], "Si 69": [-0.33, 0.2, -0.46], "Si 70": [-0.59, 0.04, 0.06], "F 72": [1.41, -1.29, 4.11], "F 73": [1.01, -1.07, -0.01], "F 75": [0.19, 0.1, 0.1]}}, "run_times": ["r²SCAN relaxation in VASP (78 atoms): 415 s on 32 vCPUs (AMD EPYC).", "single point in VASP (r²SCAN), 7 runs (76 to 78 atoms): 112 to 677 s each on 32 vCPUs (AMD EPYC, Intel Xeon).", "single points of a free atom or molecule in VASP, in several spin states (r²SCAN), 4 runs (2 atoms): 43 to 50 s each on 16 vCPUs (AMD EPYC, Intel Xeon).", "a leg of a r²SCAN trajectory in VASP, 13 runs (78 atoms): 1,176 to 4,918 s each on 32 vCPUs (AMD EPYC, Intel Xeon).", "single points in VASP (r²SCAN, r²SCAN+rVV10, PBEsol, RPBE), 2 runs (76 to 78 atoms): 278 to 579 s each on 32 vCPUs (AMD EPYC).", "single points of a free atom or molecule in VASP, in several spin states (r²SCAN, r²SCAN+rVV10, PBEsol, RPBE) (2 atoms): 72 s on 16 vCPUs (Intel Xeon).", "r²SCAN single point in VASP, with Bader's charges by critic2 (78 atoms): 71 s on 32 vCPUs (AMD EPYC).", "single points in VASP (r²SCAN, HSE06), 2 runs (76 to 78 atoms): 607 to 1,475 s each on 32 vCPUs (AMD EPYC, Intel Xeon).", "single points of a free atom or molecule in VASP, in several spin states (r²SCAN, HSE06) (2 atoms): 64 s on 16 vCPUs (AMD EPYC)."]}